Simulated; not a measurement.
{"formula": "Sr2HfO4", "space_group": "I4/mmm", "property": "point defect", "of": {"defect": "N on O's site", "site": ["O", "4c", 0, 0.5, 0]}, "method": {"name": "r²SCAN supercell at one k-point, searched from several starting structures in PBEsol, relaxed in VASP, given its energies by single points in our DFT code, corrected for its size, and set against HSE06's band edges", "program": "VASP 6.6.1 for the supercells' structures, with our DFT code for their energies, our DFT code for the band edges and the permittivity, and pydefect 0.10.1 for the correction", "known_error": "Twenty-four acceptors' levels were 0.26 eV from measured ones on average, and mostly too deep; formation energies were 0.5 eV off for Schottky and Frenkel pairs, nearly all in halides, and a like calculation of neutral oxygen vacancies was 0.8 eV off. All those tests but the oxygen vacancies' had VASP's energies for the supercells, and not our DFT code's. The cells weren't relaxed again in our DFT code, which would usually change the energies only slightly. A capture's relaxation and emission peak are more sensitive to that."}, "notes": ["The remaining notes are on the crystal's structure and ground state.", "The gap in r²SCAN is typically 20 to 30% too narrow, by our tests."], "caution": "Some of these results are doubtful; see the notes after them.", "values": {"host_band_gap_eV": 5.27, "stable_charges": [3, 2, 1, 0, -1], "further_charges_may_be_stable": true, "transition_levels": [{"charges": "+3/+2", "above_valence_band_eV": null, "below_conduction_band_eV": null}, {"charges": "+2/+1", "above_valence_band_eV": 1.6, "below_conduction_band_eV": 3.67}, {"charges": "+1/0", "above_valence_band_eV": 1.78, "below_conduction_band_eV": 3.49}, {"charges": "0/-1", "above_valence_band_eV": 2.02, "below_conduction_band_eV": 3.25}], "formation_energy_with_fermi_level_at_valence_band_top_eV": {"+3": null, "+2": null, "+1": null, "0": 1.64, "-1": 3.66}, "formation_energy_with_fermi_level_in_mid_gap_eV": 1.03, "growth_for_these_energies": {"favours_the_defect": "most", "chemical_potentials_from_elements_at_0_K_eV": {"N": -1.03, "O": -4.59}, "in_equilibrium_with": ["the phases into which the crystal would decompose, in its place", "N₂ gas at 1000 K and 1 bar", "solid SrO from the Materials Project", "solid SrHfO₃ from the Materials Project", "solid SrHf₄N₆ from Alexandria"]}, "unpaired_electrons": {"+3": null, "+2": null, "+1": null, "0": 1, "-1": 0}, "capture_of_a_carrier": {"charge_before": 0, "captures": "electron", "zero_phonon_line_eV": 3.25, "relaxation_energy_eV": null, "mean_phonon_energy_meV": null, "huang_rhys_factor": null, "classical_barrier_to_nonradiative_capture_eV": null, "emission_peak_if_radiative_eV": null, "emission_width_at_300_K_eV": null}}, "structure": {"cell": {"a": 4.09, "c": 12.745}, "sites": [["Sr", "4e", 0, 0, 0.3526], ["Hf", "2a", 0, 0, 0], ["O", "4c", 0, 0.5, 0], ["O", "4e", 0, 0, 0.1643]], "relaxed_in": "r²SCAN", "starting_structure": "a calculated one from the Materials Project"}, "ground_state": {"method": "r²SCAN", "program": "our DFT code", "energy_above_hull_meV_per_atom": 25, "magnetic_order": "none"}, "notes_on_the_results": {"notes": ["The perfect crystal gains by a distortion that a defect or a carrier set off in another calculation, so it is probably unstable at 0 K, and these numbers are for the undistorted form.", "Charges from +3 to −1 were calculated, in a supercell of 63 atoms whose images lie 10.8 Å apart. There, at one mean-value k-point, away from Γ, VASP relaxed 19 defect structures with PBEsol, and then, with r²SCAN, the best at each charge that the defect held. A relaxation stops, often at its first step in the second functional, once it is predicted to gain under 4 meV more in the first or 8 meV in the second, and that gain is counted. One that runs out of steps may have up to 50 meV left. The size correction (after Kumagai and Oba) uses a static permittivity of 16 to 92 by axis. Of two sites it is on the one that is lowest at a charge of −1, by 0.24 eV in PBEsol. Its other charges were started only there, and on another site its levels may differ.", "Aligned by the mean electrostatic potential, HSE06's valence-band top lies 0.69 eV below r²SCAN's, and its conduction-band bottom 0.33 eV above r²SCAN's, whose gap is 4.25 eV with the supercell's settings. These values leave out spin–orbit coupling, which hardly changes the ground state's gap. Unless it is said below, a deep level stays put while those edges move, so its depth changes by that edge's shift.", "The formation energies and levels are from single points in our DFT code with r²SCAN, at the same k-point, on the structures that VASP relaxed: the perfect cell's and the defect's at charges of +3, +2, +1, 0 and −1. The elements' energies are our DFT code's too, as the chemical potentials are. The structures, the spins, the orbitals that decide which states count and the relaxation that follows a capture are VASP's. So are r²SCAN's own gap and band edges above.", "At a charge of −1, it has 2 Hf at 2.02 Å and 2 Sr at 2.63 Å, where O had 2 Hf at 2.05 Å and 2 Sr at 2.78 Å, and lies 0.4 Å off the site. At a charge of 0, with one unpaired electron and 61% of the atoms' spin on one N, it has 2 Hf at 2.13 Å and 4 Sr at 2.73 Å, where O had 2 Hf at 2.05 Å and 4 Sr at 2.78 Å. At a charge of +1, it has 1 O at 1.57 Å and 2 Hf at 2.11 to 2.24 Å, where O had 2 Hf at 2.05 Å, and lies 0.4 Å off the site, and one O atom has moved 1.2 Å towards the defect's site. At a charge of +2, with one unpaired electron and 80% of the atoms' spin on one N and one O, it has 1 O at 1.39 Å and 1 Hf at 2.16 Å, where O had 2 Hf at 2.05 Å (of which 1 Hf is now 2.28 Å away), and lies 0.6 Å off the site, and one O atom has moved 1.3 Å towards the defect's site. At a charge of +3, with two unpaired electrons and 82% of the atoms' spin on one N and one O, it has 1 O at 1.28 Å, where O had 2 Hf at 2.05 Å (of which 2 Hf are now 2.33 to 2.44 Å away), and lies 1.0 Å off the site, and one O atom has moved 1.3 Å off its site.", "These energies put the crystal 25 meV per atom above its competing phases of other formulas, which is within the functional's error, so it is taken as level with them, which narrows the chemical potentials' range or fixes them.", "At a charge of 0 the defect can capture an electron from the conduction-band bottom, which frees 3.25 eV. The energy that the atoms then give to phonons is too sensitive to the small forces that were left on the initial structure, so it isn't given, and nor is what follows from it. Any error in HSE06's gap passes into these energies.", "N₂ and O₂ are taken as no richer than at 1000 K and 1 bar, and all else is at 0 K. With the Fermi level near enough to the valence-band top, or less than 1.61 eV below the conduction-band bottom, its energy is below zero, so it would form until it had pushed the Fermi level back.", "The charges +1 and 0 came out stable by no more than this method's error, so they may not all be stable. No charge more positive than +3 was calculated, though it may reach one, so a level may be missing, and the formation energy too high. Each charge's spin was chosen at a k-point that splits degenerate levels, and in PBEsol unless another came close there, so a higher one may be the true one. Only the nearest neighbours are listed, so longer bonds may be left out. HSE06 often makes so wide a gap too narrow, by a few tenths of an eV or, in the widest, by over 2 eV, so levels may lie further from one edge or both than is given, and one just inside the true gap may be missed. The edges' error also passes into the formation energies of charged states, and of those with a shallow or localised carrier.", "With two or more holes, this defect may have a lower structure than the search found, since the atoms around it can then bond or move in more ways than were tried. So the values that this is likeliest to change aren't given, and the others are for the structures that were found.", "The remaining notes are on the crystal's structure and ground state.", "Another structure of this formula, one from the Materials Project in space group P4_2/ncm, lies 13 meV per atom below the crystal."]}, "run_times": {"this_property": ["Our DFT code, r²SCAN single point (7 atoms, 100 k-points): 8 s on 4 vCPUs (AMD EPYC).", "Our DFT code, HSE06 single point with band energies (7 atoms, 75 k-points, bands at 3 k-points): 24 s on 16 vCPUs (AMD EPYC).", "Our DFT code, r²SCAN single point with band energies (7 atoms, 243 k-points, bands at 4 k-points): 8 s on 4 vCPUs (AMD EPYC).", "Our DFT code, r²SCAN DFPT Γ-point phonons, permittivity and Born charges with their ground state (7 atoms, 100 k-points, further k-points of its own for the field's response): 38 s on 4 vCPUs (AMD EPYC).", "pydefect, finite-size charge corrections, 21 runs: 2 to 3 s each on 4 vCPUs (AMD EPYC), summing to 53 s.", "Our DFT code, r²SCAN single point, 6 runs (63 atoms, 1 k-point): from 15 s (charged cell) to 2.1 min (spin-polarised, charged cell) on 4 vCPUs (Intel Xeon), summing to 6.8 min.", "Its runs, timed or not, include those on the perfect crystal, and any on an element, but not those behind its hull of competing phases."]}}